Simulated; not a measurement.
{"formula": "Tl3HgZn2F9", "space_group": "P-3m1", "property": "relaxed structure and formation energy", "method": {"name": "r²SCAN", "program": "our DFT code", "known_error": "On oxides and halides in our tests, it missed measured formation enthalpies by 0.07 eV per atom and volumes by 1% on average. Its competing phases and elements may have used any of our builds. Put on one zero, their energies agreed within 0.13 meV per atom in nine of ten, but about one magnetic run in fifty ended in another state."}, "notes": ["A learned potential took the relaxation's first steps, and DFT finished it. No distortion of lower symmetry was looked for, except any that an order of spins or orbitals brings, so the crystal may be unstable against one.", "The values with spin–orbit coupling rest on a further run, with no atom moved. All the others leave it out. In our tests on six compounds, our DFT code and VASP differed by 0.01 eV per atom on average in the coupling's effect on the formation energy.", "The hull is built from a list of measured and predicted phases of these elements, in the same method. Most of those were relaxed by a learned potential and then loosely by DFT, which in a few left the potential's cell as it was.", "Without spin–orbit coupling, which lowers free atoms of Tl, Pb, Bi and Po, the cohesive energy is too high.", "A label such as Tl1 counts that element's sites, in the structure's order.", "Our list of phases has no other structure of this formula, so none was compared.", "Without spin–orbit coupling, the gap in r²SCAN of a halide of Tl or Pb is typically about 10% too narrow.", "With spin–orbit coupling a gap in r²SCAN is usually too narrow, so it needn't be nearer the real one than the gap without."], "values": {"formation_energy_eV_per_atom": -2.145, "energy_above_hull_meV_per_atom": 5, "cohesive_energy_eV_per_atom": 3.32, "band_gap_eV": 3.59, "gap_is_direct": false, "least_direct_gap_eV": 3.67, "density_g_per_cm3": 8.08, "volume_Å3_per_atom": 15.28, "magnetic_order": "none", "formation_energy_with_spin_orbit_eV_per_atom": -2.101, "band_gap_with_spin_orbit_eV": 3.48, "least_direct_gap_with_spin_orbit_eV": 3.61, "dimensions_of_bonding": 3, "is_polar": false, "nearest_neighbours_Å": {"Zn–F": 2.02, "Hg–F": 2.29, "Tl–F": 2.95}, "neighbours": {"Tl1": "12 F (6 at 2.95 and 6 at 2.99 Å) [TlF₁₂ cuboctahedron]", "Tl2": "12 F (9 at 2.99 and 3 at 3.12 Å) [TlF₁₂ cuboctahedron]", "Hg": "6 F at 2.29 Å [HgF₆ octahedron, angles 87 to 93°]", "Zn": "6 F (3 at 2.02 and 3 at 2.06 Å) [ZnF₆ octahedron]", "F1": "2 Zn at 2.06 Å (180° apart) and 4 Tl at 2.99 Å", "F2": "1 Zn at 2.02 Å, 1 Hg at 2.29 Å (Zn–F–Hg 179°) and 4 Tl (1 at 2.95, 2 at 2.99 and 1 at 3.12 Å)"}, "shortest_distances_of_other_pairs_Å": {"Tl–Zn": 3.57, "Tl–Hg": 3.67}, "lowest_mixture_of_other_formulas": [{"formula": "TlZnF3", "space_group": "Pm-3m", "share_of_atoms": 0.667, "formation_energy_eV_per_atom": -2.348, "structure_is_from": "the Materials Project"}, {"formula": "Tl3F5", "space_group": "Pnma", "share_of_atoms": 0.178, "formation_energy_eV_per_atom": -2.007, "structure_is_from": "Alexandria"}, {"formula": "HgF", "space_group": "I4/mmm", "share_of_atoms": 0.089, "formation_energy_eV_per_atom": -1.358, "structure_is_from": "the Materials Project"}, {"formula": "HgF2", "space_group": "Fm-3m", "share_of_atoms": 0.067, "formation_energy_eV_per_atom": -1.614, "structure_is_from": "the Materials Project"}], "energy_above_that_mixture_meV_per_atom": 5}, "structure": {"cell": {"a": 5.97, "c": 7.424}, "sites": [["Tl", "1a", 0, 0, 0], ["Tl", "2d", "1/3", "2/3", 0.3292], ["Hg", "1b", 0, 0, 0.5], ["Zn", "2d", "1/3", "2/3", 0.8486], ["F", "3e", 0.5, 0, 0], ["F", "6i", 0.1761, 0.8239, 0.6874]], "relaxed_in": "r²SCAN", "before_relaxation": {"source": "a calculated one from the Alexandria database", "space_group": "P-3m1", "cell": {"a": 6.084, "c": 7.576}, "sites": [["Tl", "1a", 0, 0, 0], ["Tl", "2d", "1/3", "2/3", 0.3271], ["Hg", "1b", 0, 0, 0.5], ["Zn", "2d", "1/3", "2/3", 0.8474], ["F", "3e", 0.5, 0, 0], ["F", "6i", 0.1755, 0.8245, 0.6875]]}}, "notes_on_the_results": {"notes": ["Through its 12 F, Tl1 shares faces with 6 Tl, 2 Hg and 6 Zn, and corners with 12 Tl. Through its 12 F, Tl2 shares faces with 6 Tl, 3 Hg and 5 Zn, and corners with 12 Tl. Through its 6 F, Hg shares faces with 8 Tl, and corners with 6 Zn. Through its 6 F, Zn shares faces with 8 Tl, and corners with 3 Hg and 3 Zn (Zn–F–Zn 180°).", "The formation energy is relative to hcp Tl, solid Hg, hcp Zn and F₂ molecules.", "No moments survive from a start with parallel spins.", "The band gap is indirect, from A to L. The least direct gap lies at A."]}, "run_times": {"relaxation_and_ground_state": ["The learned potential PET-MAD, first guess at the structure, which DFT may not use (15 atoms): 21 s on 4 vCPUs (AMD EPYC).", "Our DFT code, r²SCAN single point, 2 runs (15 atoms): 4 s (36 k-points) and 17 s (48 k-points, spin-polarised) on 4 vCPUs (Intel Xeon).", "Our DFT code, r²SCAN relaxation (15 atoms, 48 k-points, 6 steps): 22 s on 4 vCPUs (Intel Xeon).", "Our DFT code, r²SCAN relaxation (15 atoms, 240 k-points, 2 steps): 13 s on 16 vCPUs (Intel Xeon).", "Our DFT code, r²SCAN single point with band energies, 4 runs (15 atoms, 48 k-points): from 9 s (bands at 6 k-points) to 20 s (bands at 38 k-points) on 4 vCPUs (Intel Xeon), summing to 53 s.", "Our DFT code, r²SCAN+SOC single point with band energies, 2 runs (15 atoms, 36 k-points): 10 s (with a search for the band edges over many further k-points) and 15 s (bands at 8 k-points) on 16 vCPUs (Intel Xeon).", "Together these used 18 vCPU-minutes."]}}